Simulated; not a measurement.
{"formula": "KBaAsO4", "space_group": "Pnma", "property": "shifts of the vibrations at Γ with pressure", "method": {"name": "harmonic modes at Γ, from force constants by perturbation theory in r²SCAN, in cells with 2% less and more volume, with the shape and atoms relaxed", "program": "The DFT code, with our own scripts for the modes and their slopes", "known_error": "In our tests on 14 insulators without moments, half of 62 measured slopes, all under 10 cm⁻¹ per GPa, were met within 0.4, and nine in ten within 1.1."}, "notes": ["A Grüneisen parameter is −d ln ν/d ln V, and a slope is that times the frequency over the bulk modulus, both at zero pressure and 0 K.", "A line whose frequency is imaginary or zero is given no shift.", "In our tests, two codes' Grüneisen parameters differed by up to 0.15 for lines above 170 cm⁻¹, and mostly by up to 0.4 for those from 90 to 150, and none under 90 was compared. For a line near 90 cm⁻¹ that pressure softens fast, they were −5.9 and −4.4.", "Polar modes are taken at their transverse frequencies.", "A negative frequency is an imaginary one.", "Wavevectors q are in the reciprocal axes of the conventional cell.", "The remaining notes are on the crystal's structure and ground state.", "The gap in r²SCAN is typically 20 to 30% too narrow, by our tests."], "caution": "Some of these results are doubtful; see the notes after them.", "values": {"highest_mode_slope_cm-1_per_GPa": 8.1, "highest_mode_gruneisen_parameter": 0.5, "least_gruneisen_parameter_of_modes_from_50_cm-1": -0.2, "modes": [{"frequency_cm-1": -9, "symmetry": "Au", "allowed_in": "neither Raman nor infrared", "gruneisen_parameter": null, "slope_cm-1_per_GPa": null, "kinetic_energy_and_motion": "O 49%, Ba 33%"}, {"frequency_cm-1": 52, "symmetry": "Ag", "allowed_in": "Raman", "gruneisen_parameter": 2.1, "slope_cm-1_per_GPa": 2.0, "kinetic_energy_and_motion": "Ba 45%, O 34%"}, {"frequency_cm-1": 53, "symmetry": "B1g", "allowed_in": "Raman", "gruneisen_parameter": 1.8, "slope_cm-1_per_GPa": 1.8, "kinetic_energy_and_motion": "Ba 65%, O 19%, As 15%"}, {"frequency_cm-1": 55, "symmetry": "B3g", "allowed_in": "Raman", "gruneisen_parameter": 2.9, "slope_cm-1_per_GPa": 3.0, "kinetic_energy_and_motion": "Ba 68%, O 26%"}, {"frequency_cm-1": 65, "symmetry": "B2u", "allowed_in": "infrared", "gruneisen_parameter": 4.8, "slope_cm-1_per_GPa": 5.9, "kinetic_energy_and_motion": "O 77%, Ba 17%; turns AsO₄ groups"}, {"frequency_cm-1": 73, "symmetry": "B3g", "allowed_in": "Raman", "gruneisen_parameter": -0.2, "slope_cm-1_per_GPa": -0.3, "kinetic_energy_and_motion": "O 81%; turns AsO₄ groups"}, {"frequency_cm-1": 73, "symmetry": "B1u", "allowed_in": "infrared", "gruneisen_parameter": 1.9, "slope_cm-1_per_GPa": 2.6, "kinetic_energy_and_motion": "K 50%, As 25%, O 19%"}, {"frequency_cm-1": 80, "symmetry": "Au", "allowed_in": "neither Raman nor infrared", "gruneisen_parameter": 1.1, "slope_cm-1_per_GPa": 1.6, "kinetic_energy_and_motion": "Ba 42%, O 25%, K 17%"}, {"frequency_cm-1": 80, "symmetry": "Ag", "allowed_in": "Raman", "gruneisen_parameter": 2.0, "slope_cm-1_per_GPa": 3.1, "kinetic_energy_and_motion": "Ba 71%, As 16%"}, {"frequency_cm-1": 82, "symmetry": "B2g", "allowed_in": "Raman", "gruneisen_parameter": 1.8, "slope_cm-1_per_GPa": 2.8, "kinetic_energy_and_motion": "K 61%, Ba 23%"}, {"frequency_cm-1": 88, "symmetry": "B3u", "allowed_in": "infrared", "gruneisen_parameter": 2.2, "slope_cm-1_per_GPa": 3.7, "kinetic_energy_and_motion": "K 63%, Ba 36%"}, {"frequency_cm-1": 91, "symmetry": "B1g", "allowed_in": "Raman", "gruneisen_parameter": 1.7, "slope_cm-1_per_GPa": 2.9, "kinetic_energy_and_motion": "K 38%, O 31%, Ba 18%"}, {"frequency_cm-1": 98, "symmetry": "Ag", "allowed_in": "Raman", "gruneisen_parameter": 1.9, "slope_cm-1_per_GPa": 3.6, "kinetic_energy_and_motion": "K 84%"}, {"frequency_cm-1": 102, "symmetry": "B3u", "allowed_in": "infrared", "gruneisen_parameter": 2.4, "slope_cm-1_per_GPa": 4.6, "kinetic_energy_and_motion": "Ba 66%, K 28%"}, {"frequency_cm-1": 104, "symmetry": "B2u", "allowed_in": "infrared", "gruneisen_parameter": 1.8, "slope_cm-1_per_GPa": 3.5, "kinetic_energy_and_motion": "O 65%, K 19%; turns AsO₄ groups"}, {"frequency_cm-1": 105, "symmetry": "B3g", "allowed_in": "Raman", "gruneisen_parameter": 1.4, "slope_cm-1_per_GPa": 2.7, "kinetic_energy_and_motion": "O 34%, K 32%, As 29%"}, {"frequency_cm-1": 107, "symmetry": "B1u", "allowed_in": "infrared", "gruneisen_parameter": 1.8, "slope_cm-1_per_GPa": 3.6, "kinetic_energy_and_motion": "K 69%"}, {"frequency_cm-1": 109, "symmetry": "B2g", "allowed_in": "Raman", "gruneisen_parameter": 1.1, "slope_cm-1_per_GPa": 2.2, "kinetic_energy_and_motion": "K 46%, Ba 28%, As 18%"}, {"frequency_cm-1": 110, "symmetry": "Ag", "allowed_in": "Raman", "gruneisen_parameter": 1.6, "slope_cm-1_per_GPa": 3.4, "kinetic_energy_and_motion": "K 71%"}, {"frequency_cm-1": 115, "symmetry": "Au", "allowed_in": "neither Raman nor infrared", "gruneisen_parameter": 2.0, "slope_cm-1_per_GPa": 4.4, "kinetic_energy_and_motion": "O 50%, K 30%, Ba 19%"}, {"frequency_cm-1": 116, "symmetry": "B2g", "allowed_in": "Raman", "gruneisen_parameter": 1.1, "slope_cm-1_per_GPa": 2.4, "kinetic_energy_and_motion": "K 45%, Ba 42%"}, {"frequency_cm-1": 118, "symmetry": "B3u", "allowed_in": "infrared", "gruneisen_parameter": 1.9, "slope_cm-1_per_GPa": 4.2, "kinetic_energy_and_motion": "K 55%, Ba 23%"}, {"frequency_cm-1": 118, "symmetry": "B1g", "allowed_in": "Raman", "gruneisen_parameter": 0.6, "slope_cm-1_per_GPa": 1.3, "kinetic_energy_and_motion": "O 77%, K 20%; turns AsO₄ groups"}, {"frequency_cm-1": 124, "symmetry": "Ag", "allowed_in": "Raman", "gruneisen_parameter": 2.2, "slope_cm-1_per_GPa": 5.1, "kinetic_energy_and_motion": "O 31%, As 30%, Ba 30%; shifts AsO₄ groups"}, {"frequency_cm-1": 125, "symmetry": "B2u", "allowed_in": "infrared", "gruneisen_parameter": 2.3, "slope_cm-1_per_GPa": 5.5, "kinetic_energy_and_motion": "K 68%, O 24%"}, {"frequency_cm-1": 128, "symmetry": "B2g", "allowed_in": "Raman", "gruneisen_parameter": 2.4, "slope_cm-1_per_GPa": 5.8, "kinetic_energy_and_motion": "Ba 29%, As 28%, O 28%"}, {"frequency_cm-1": 129, "symmetry": "B1u", "allowed_in": "infrared", "gruneisen_parameter": 2.7, "slope_cm-1_per_GPa": 6.6, "kinetic_energy_and_motion": "K 43%, O 25%, As 17%"}, {"frequency_cm-1": 130, "symmetry": "Au", "allowed_in": "neither Raman nor infrared", "gruneisen_parameter": 1.6, "slope_cm-1_per_GPa": 3.8, "kinetic_energy_and_motion": "K 45%, O 45%"}, {"frequency_cm-1": 134, "symmetry": "B3g", "allowed_in": "Raman", "gruneisen_parameter": 2.4, "slope_cm-1_per_GPa": 6.0, "kinetic_energy_and_motion": "K 56%, O 24%, As 20%"}, {"frequency_cm-1": 141, "symmetry": "B1g", "allowed_in": "Raman", "gruneisen_parameter": 2.4, "slope_cm-1_per_GPa": 6.4, "kinetic_energy_and_motion": "K 36%, O 34%, As 21%"}, {"frequency_cm-1": 142, "symmetry": "B3u", "allowed_in": "infrared", "gruneisen_parameter": 2.5, "slope_cm-1_per_GPa": 6.6, "kinetic_energy_and_motion": "As 28%, O 28%, K 26%"}, {"frequency_cm-1": 143, "symmetry": "B1u", "allowed_in": "infrared", "gruneisen_parameter": 2.3, "slope_cm-1_per_GPa": 6.1, "kinetic_energy_and_motion": "O 70%, Ba 17%; turns AsO₄ groups"}, {"frequency_cm-1": 147, "symmetry": "B2g", "allowed_in": "Raman", "gruneisen_parameter": 1.5, "slope_cm-1_per_GPa": 4.2, "kinetic_energy_and_motion": "O 62%, As 22%"}, {"frequency_cm-1": 151, "symmetry": "Au", "allowed_in": "neither Raman nor infrared", "gruneisen_parameter": 1.5, "slope_cm-1_per_GPa": 4.4, "kinetic_energy_and_motion": "O 82%; turns AsO₄ groups"}, {"frequency_cm-1": 152, "symmetry": "Ag", "allowed_in": "Raman", "gruneisen_parameter": 2.9, "slope_cm-1_per_GPa": 8.4, "kinetic_energy_and_motion": "O 40%, K 21%, As 20%"}, {"frequency_cm-1": 152, "symmetry": "B2u", "allowed_in": "infrared", "gruneisen_parameter": 1.6, "slope_cm-1_per_GPa": 4.5, "kinetic_energy_and_motion": "O 66%, Ba 24%; turns AsO₄ groups"}, {"frequency_cm-1": 153, "symmetry": "B1u", "allowed_in": "infrared", "gruneisen_parameter": 1.3, "slope_cm-1_per_GPa": 3.7, "kinetic_energy_and_motion": "Ba 80%"}, {"frequency_cm-1": 154, "symmetry": "Ag", "allowed_in": "Raman", "gruneisen_parameter": 1.5, "slope_cm-1_per_GPa": 4.5, "kinetic_energy_and_motion": "O 64%, As 20%, Ba 15%"}, {"frequency_cm-1": 158, "symmetry": "B3g", "allowed_in": "Raman", "gruneisen_parameter": 1.4, "slope_cm-1_per_GPa": 4.2, "kinetic_energy_and_motion": "O 83%; turns AsO₄ groups"}, {"frequency_cm-1": 159, "symmetry": "B2g", "allowed_in": "Raman", "gruneisen_parameter": 1.2, "slope_cm-1_per_GPa": 3.7, "kinetic_energy_and_motion": "O 40%, Ba 28%, K 20%"}, {"frequency_cm-1": 160, "symmetry": "B1u", "allowed_in": "infrared", "gruneisen_parameter": 2.1, "slope_cm-1_per_GPa": 6.3, "kinetic_energy_and_motion": "O 46%, Ba 29%, As 18%"}, {"frequency_cm-1": 164, "symmetry": "B3u", "allowed_in": "infrared", "gruneisen_parameter": 0.9, "slope_cm-1_per_GPa": 3.0, "kinetic_energy_and_motion": "As 43%, O 35%; shifts AsO₄ groups"}, {"frequency_cm-1": 168, "symmetry": "B2g", "allowed_in": "Raman", "gruneisen_parameter": 2.2, "slope_cm-1_per_GPa": 6.9, "kinetic_energy_and_motion": "Ba 39%, O 31%, As 27%"}, {"frequency_cm-1": 168, "symmetry": "B3u", "allowed_in": "infrared", "gruneisen_parameter": 1.9, "slope_cm-1_per_GPa": 5.9, "kinetic_energy_and_motion": "O 84%; turns AsO₄ groups"}, {"frequency_cm-1": 170, "symmetry": "B1g", "allowed_in": "Raman", "gruneisen_parameter": 1.12, "slope_cm-1_per_GPa": 3.6, "kinetic_energy_and_motion": "O 87%; turns AsO₄ groups"}, {"frequency_cm-1": 302, "symmetry": "Au", "allowed_in": "neither Raman nor infrared", "gruneisen_parameter": 0.35, "slope_cm-1_per_GPa": 2.0, "kinetic_energy_and_motion": "O 100%; bends AsO₄ groups"}, {"frequency_cm-1": 306, "symmetry": "B2u", "allowed_in": "infrared", "gruneisen_parameter": 0.39, "slope_cm-1_per_GPa": 2.3, "kinetic_energy_and_motion": "O 100%; bends AsO₄ groups"}, {"frequency_cm-1": 314, "symmetry": "Ag", "allowed_in": "Raman", "gruneisen_parameter": 0.39, "slope_cm-1_per_GPa": 2.3, "kinetic_energy_and_motion": "O 99%; bends AsO₄ groups"}, {"frequency_cm-1": 318, "symmetry": "B1g", "allowed_in": "Raman", "gruneisen_parameter": 0.39, "slope_cm-1_per_GPa": 2.3, "kinetic_energy_and_motion": "O 100%; bends AsO₄ groups"}, {"frequency_cm-1": 321, "symmetry": "B3u", "allowed_in": "infrared", "gruneisen_parameter": 0.45, "slope_cm-1_per_GPa": 2.7, "kinetic_energy_and_motion": "O 99%; bends AsO₄ groups"}, {"frequency_cm-1": 325, "symmetry": "B3g", "allowed_in": "Raman", "gruneisen_parameter": 0.39, "slope_cm-1_per_GPa": 2.4, "kinetic_energy_and_motion": "O 100%; bends AsO₄ groups"}, {"frequency_cm-1": 332, "symmetry": "B2g", "allowed_in": "Raman", "gruneisen_parameter": 0.4, "slope_cm-1_per_GPa": 2.5, "kinetic_energy_and_motion": "O 99%; bends AsO₄ groups"}, {"frequency_cm-1": 338, "symmetry": "B1u", "allowed_in": "infrared", "gruneisen_parameter": 0.53, "slope_cm-1_per_GPa": 3.4, "kinetic_energy_and_motion": "O 94%; bends AsO₄ groups"}, {"frequency_cm-1": 374, "symmetry": "B1u", "allowed_in": "infrared", "gruneisen_parameter": 0.07, "slope_cm-1_per_GPa": 0.5, "kinetic_energy_and_motion": "O 70%, As 30%; bends AsO₄ groups"}, {"frequency_cm-1": 375, "symmetry": "Au", "allowed_in": "neither Raman nor infrared", "gruneisen_parameter": 0.17, "slope_cm-1_per_GPa": 1.2, "kinetic_energy_and_motion": "O 69%, As 30%; bends AsO₄ groups"}, {"frequency_cm-1": 375, "symmetry": "B2u", "allowed_in": "infrared", "gruneisen_parameter": 0.17, "slope_cm-1_per_GPa": 1.2, "kinetic_energy_and_motion": "O 67%, As 32%; bends AsO₄ groups"}, {"frequency_cm-1": 384, "symmetry": "Ag", "allowed_in": "Raman", "gruneisen_parameter": 0.07, "slope_cm-1_per_GPa": 0.5, "kinetic_energy_and_motion": "O 74%, As 25%; bends AsO₄ groups"}, {"frequency_cm-1": 385, "symmetry": "B3u", "allowed_in": "infrared", "gruneisen_parameter": 0.23, "slope_cm-1_per_GPa": 1.7, "kinetic_energy_and_motion": "O 75%, As 25%; bends AsO₄ groups"}, {"frequency_cm-1": 390, "symmetry": "B2g", "allowed_in": "Raman", "gruneisen_parameter": 0.13, "slope_cm-1_per_GPa": 0.9, "kinetic_energy_and_motion": "O 75%, As 23%; bends AsO₄ groups"}, {"frequency_cm-1": 390, "symmetry": "B3g", "allowed_in": "Raman", "gruneisen_parameter": 0.15, "slope_cm-1_per_GPa": 1.1, "kinetic_energy_and_motion": "O 73%, As 26%; bends AsO₄ groups"}, {"frequency_cm-1": 393, "symmetry": "B1g", "allowed_in": "Raman", "gruneisen_parameter": 0.15, "slope_cm-1_per_GPa": 1.1, "kinetic_energy_and_motion": "O 72%, As 26%; bends AsO₄ groups"}, {"frequency_cm-1": 405, "symmetry": "B1u", "allowed_in": "infrared", "gruneisen_parameter": 0.2, "slope_cm-1_per_GPa": 1.6, "kinetic_energy_and_motion": "O 81%, As 18%; bends AsO₄ groups"}, {"frequency_cm-1": 408, "symmetry": "B3u", "allowed_in": "infrared", "gruneisen_parameter": 0.12, "slope_cm-1_per_GPa": 0.9, "kinetic_energy_and_motion": "O 83%, As 16%; bends AsO₄ groups"}, {"frequency_cm-1": 412, "symmetry": "Ag", "allowed_in": "Raman", "gruneisen_parameter": 0.38, "slope_cm-1_per_GPa": 2.9, "kinetic_energy_and_motion": "O 79%, As 20%; bends AsO₄ groups"}, {"frequency_cm-1": 435, "symmetry": "B2g", "allowed_in": "Raman", "gruneisen_parameter": 0.39, "slope_cm-1_per_GPa": 3.2, "kinetic_energy_and_motion": "O 85%; bends AsO₄ groups"}, {"frequency_cm-1": 782, "symmetry": "Ag", "allowed_in": "Raman", "gruneisen_parameter": 0.48, "slope_cm-1_per_GPa": 7.1, "kinetic_energy_and_motion": "O 81%, As 19%; stretches As–O antisymmetrically"}, {"frequency_cm-1": 787, "symmetry": "B1u", "allowed_in": "infrared", "gruneisen_parameter": 0.51, "slope_cm-1_per_GPa": 7.6, "kinetic_energy_and_motion": "O 82%, As 18%; stretches As–O antisymmetrically"}, {"frequency_cm-1": 793, "symmetry": "B2g", "allowed_in": "Raman", "gruneisen_parameter": 0.47, "slope_cm-1_per_GPa": 7.0, "kinetic_energy_and_motion": "O 82%, As 18%; stretches As–O antisymmetrically"}, {"frequency_cm-1": 801, "symmetry": "B3u", "allowed_in": "infrared", "gruneisen_parameter": 0.37, "slope_cm-1_per_GPa": 5.5, "kinetic_energy_and_motion": "O 81%, As 19%; stretches As–O antisymmetrically"}, {"frequency_cm-1": 804, "symmetry": "B2u", "allowed_in": "infrared", "gruneisen_parameter": 0.55, "slope_cm-1_per_GPa": 8.4, "kinetic_energy_and_motion": "O 79%, As 21%; stretches As–O antisymmetrically"}, {"frequency_cm-1": 805, "symmetry": "B1g", "allowed_in": "Raman", "gruneisen_parameter": 0.55, "slope_cm-1_per_GPa": 8.3, "kinetic_energy_and_motion": "O 79%, As 21%; stretches As–O antisymmetrically"}, {"frequency_cm-1": 807, "symmetry": "B3g", "allowed_in": "Raman", "gruneisen_parameter": 0.55, "slope_cm-1_per_GPa": 8.4, "kinetic_energy_and_motion": "O 79%, As 21%; stretches As–O antisymmetrically"}, {"frequency_cm-1": 807, "symmetry": "Au", "allowed_in": "neither Raman nor infrared", "gruneisen_parameter": 0.55, "slope_cm-1_per_GPa": 8.3, "kinetic_energy_and_motion": "O 80%, As 20%; stretches As–O antisymmetrically"}, {"frequency_cm-1": 807, "symmetry": "Ag", "allowed_in": "Raman", "gruneisen_parameter": 0.13, "slope_cm-1_per_GPa": 2.0, "kinetic_energy_and_motion": "O 83%, As 17%; stretches As–O antisymmetrically"}, {"frequency_cm-1": 813, "symmetry": "B2g", "allowed_in": "Raman", "gruneisen_parameter": 0.17, "slope_cm-1_per_GPa": 2.6, "kinetic_energy_and_motion": "O 90%; stretches As–O"}, {"frequency_cm-1": 813, "symmetry": "B3u", "allowed_in": "infrared", "gruneisen_parameter": 0.3, "slope_cm-1_per_GPa": 4.6, "kinetic_energy_and_motion": "O 97%; stretches As–O"}, {"frequency_cm-1": 815, "symmetry": "B1u", "allowed_in": "infrared", "gruneisen_parameter": 0.17, "slope_cm-1_per_GPa": 2.7, "kinetic_energy_and_motion": "O 81%, As 19%; stretches As–O antisymmetrically"}, {"frequency_cm-1": 823, "symmetry": "B1u", "allowed_in": "infrared", "gruneisen_parameter": 0.52, "slope_cm-1_per_GPa": 8.0, "kinetic_energy_and_motion": "O 96%; stretches As–O"}, {"frequency_cm-1": 826, "symmetry": "Ag", "allowed_in": "Raman", "gruneisen_parameter": 0.54, "slope_cm-1_per_GPa": 8.4, "kinetic_energy_and_motion": "O 94%; stretches As–O"}, {"frequency_cm-1": 840, "symmetry": "B2g", "allowed_in": "Raman", "gruneisen_parameter": 0.5, "slope_cm-1_per_GPa": 7.9, "kinetic_energy_and_motion": "O 85%; stretches As–O"}, {"frequency_cm-1": 858, "symmetry": "B3u", "allowed_in": "infrared", "gruneisen_parameter": 0.5, "slope_cm-1_per_GPa": 8.1, "kinetic_energy_and_motion": "O 82%, As 18%; stretches As–O antisymmetrically"}], "bulk_modulus_GPa": 53, "percent_change_of_axes_for_1_percent_of_volume": {"a": 0.36, "b": 0.36, "c": 0.28}}, "structure": {"cell": {"a": 7.787, "b": 5.875, "c": 10.334}, "sites": [["K", "4c", 0.1635, 0.25, 0.0796], ["Ba", "4c", 0.4947, 0.25, 0.8021], ["As", "4c", 0.229, 0.25, 0.4184], ["O", "4c", 0.0116, 0.25, 0.4224], ["O", "4c", 0.3087, 0.25, 0.5716], ["O", "8d", 0.2022, 0.5131, 0.8413]], "relaxed_in": "r²SCAN", "starting_structure": "a calculated one from the Materials Project"}, "ground_state": {"method": "r²SCAN", "program": "dft", "energy_above_hull_meV_per_atom": 0, "magnetic_order": "none"}, "notes_on_the_results": {"notes": ["The lowest frequency is too near zero to tell whether the crystal would distort, since for such a vibration a real one under 24 cm⁻¹ can't be told from an imaginary one.", "Its harmonic spectrum, by frozen waves, leaves it unsettled whether any mode is imaginary. The lowest came out at 11i cm⁻¹ at q = (1/5, 0, 0)."]}, "run_times": {"this_property": ["r²SCAN relaxation in a fixed cell, 6 runs (28 atoms, 90 k-points): from 12 s (1 step) to 38 s (5 steps) on 16 vCPUs, summing to 2.6 min.", "r²SCAN DFPT Γ-point phonons with their ground state, 3 runs (28 atoms, 24 k-points): 73 s to 2.0 min each on 16 vCPUs (Intel Xeon), summing to 4.6 min.", "Together these used 1.9 vCPU-hours."]}}